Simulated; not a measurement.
{"material": "amorphous Al₄₂Mg₂₄Hf₂₂Y₁₂ oxide", "family": "amorphous high-κ oxides", "design": {"base": "Al", "second": "Y", "second_percent": 12, "third": "Mg", "third_percent": 24, "fourth": "Hf", "fourth_percent": 22, "nitrogen": 0}, "nominal_atomic_percent": {"Al": 16.87, "Hf": 8.84, "Mg": 9.64, "O": 59.84, "Y": 4.82}, "method": "One cell of this glass, which learned potentials quenched from the melt and DFT then relaxed. One cell's values scatter about the glass's. Springs kept the hot anions from pairing. So fast a quench leaves more disorder than a real glass has, and the composition may really crystallise or unmix. VASP then calculated the cells in r²SCAN+rVV10 at one k-point, without spin. A learned potential proposes how the ions follow a strain or a field, and directions in which it slides are pinned. That can leave one cell's modulus a fifth too high. The moduli are Voigt's averages, an upper bound. Neighbours are counted within 1.32 times the cation's usual distance to its three nearest anions, and their means are over the cations. The mean bond length averages each kind of bond's median. The formation energy is from the elements' crystals and molecules, with no correction. The electrons' responses are plain r²SCAN's. The spectrum is of independent electrons on a finer mesh, with the empty bands raised by HSE06's shift. Tauc's line is fitted where α is 30,000 to 200,000 per cm, and no gap is given where it ends well below the cells' lowest transitions. The index is at 633 nm, from ε∞ in a finite field, with that spectrum's dispersion.", "check_against_measurements": {"summary": "Against measurements on dense films and bulk glasses of oxides and oxynitrides, this method's mean error, and its root-mean-square error in a change, were: density 1% low and 5% (45 cases); Young's modulus 18% low and 21% (29 cases); index 1% high and 3% (34 cases); dielectric constant κ 3% low and 37% (76 cases); Tauc gap 13% low and 23% (31 cases, and 1 with no value). Over amorphous materials of all sorts, they were 1% high and 2% for 50 bond lengths, and 1% high and 13% for 53 coordination numbers. No formation energy or thermal conductivity was compared.", "properties": {"density": {"bar": "met", "least_change_taken_as_resolved": "12%"}, "Young's modulus": {"bar": "missed, with an error in a change of 21% (23% among films), against a bar of 11% and 64% for predicting no change", "least_change_taken_as_resolved": "26%"}, "refractive index": {"bar": "missed, with an error in a change of 4.1% among films, against a bar of 3.5% and 19% for predicting no change", "least_change_taken_as_resolved": "7%"}, "dielectric constant κ": {"bar": "missed, with an error in a change of 37% (45% among films), against a bar of 15% and 90% for predicting no change", "least_change_taken_as_resolved": "57%"}, "Tauc gap": {"bar": "missed, with an error in a change of 23%, against a bar of 9% and 39% for predicting no change", "least_change_taken_as_resolved": "26%"}, "mean bond length": {"bar": "missed, with an error in a change of 2.7% among films, against a bar of 2% and 22% for predicting no change", "least_change_taken_as_resolved": "4%"}, "mean coordination number": {"bar": "missed, with an error in a change of 13% (15% among films), against a bar of 10% and 69% for predicting no change", "least_change_taken_as_resolved": "17%"}}}, "atoms_in_the_cell": {"Al": 17, "Hf": 9, "Mg": 10, "O": 61, "Y": 5}, "density_g_per_cm3": 5.07, "youngs_modulus_gpa": 128.51, "mean_coordination": 5.171, "mean_bond_length_angstrom": 2.007, "formation_energy_ev_per_atom": -3.369, "bulk_modulus_gpa": 119.029, "shear_modulus_gpa": 48.676, "failures": [], "structure_from_the_learned_potential": {"cubic_cell_side_angstrom": 10.719, "positions_angstrom": {"Al": [[5.822, 8.97, 8.458], [3.196, 1.758, 0.261], [2.997, 9.234, 7.161], [1.269, 0.679, 8.376], [6.84, 0.672, 6.813], [0.174, 4.53, 6.833], [10.656, 1.085, 3.377], [6.507, 7.981, 0.982], [0.513, 8.053, 1.055], [8.619, 9.569, 2.714], [1.571, 1.963, 5.715], [0.62, 0.278, 0.588], [7.922, 3.452, 7.201], [7.702, 1.748, 4.123], [9.033, 7.715, 8.291], [2.269, 6.6, 5.129], [10.322, 7.214, 6.027]], "Hf": [[3.496, 6.497, 2.341], [1.273, 4.238, 1.956], [9.428, 4.213, 4.073], [6.943, 4.648, 1.648], [4.475, 0.667, 4.855], [6.109, 5.989, 8.85], [2.401, 6.177, 8.112], [7.096, 8.426, 5.646], [8.667, 0.306, 9.286]], "Mg": [[3.832, 3.78, 3.863], [0.665, 8.429, 9.164], [4.221, 4.17, 0.49], [4.978, 8.653, 3.691], [6.777, 2.879, 9.912], [6.059, 5.409, 4.469], [9.356, 2.618, 1.163], [1.586, 3.174, 9.503], [9.673, 1.375, 6.34], [8.932, 6.899, 2.786]], "O": [[4.104, 0.312, 0.454], [5.325, 1.511, 6.624], [4.863, 7.919, 1.718], [2.067, 1.961, 7.444], [8.316, 8.46, 4.029], [2.094, 7.965, 1.855], [7.817, 5.341, 3.568], [6.167, 7.569, 7.436], [8.867, 8.053, 6.575], [7.097, 10.056, 7.945], [8.11, 2.985, 2.76], [1.545, 9.763, 7.989], [8.101, 6.429, 8.981], [5.776, 2.965, 0.964], [1.007, 0.247, 2.297], [7.852, 1.798, 7.861], [3.074, 2.241, 4.865], [1.783, 5.29, 6.253], [2.867, 7.534, 6.675], [2.392, 5.213, 3.604], [5.051, 5.033, 2.672], [5.788, 9.886, 5.401], [10.282, 0.957, 8.157], [10.36, 5.367, 2.642], [7.13, 0.999, 10.368], [0.835, 7.726, 4.916], [0.522, 0.673, 4.988], [7.129, 9.509, 1.714], [5.885, 8.171, 10.034], [8.966, 0.561, 3.128], [7.552, 6.646, 1.369], [0.007, 2.801, 2.992], [9.743, 0.869, 0.261], [9.931, 5.547, 5.569], [0.15, 3.059, 5.784], [0.015, 7.075, 7.805], [5.738, 5.349, 10.678], [8.22, 3.925, 0.162], [3.0, 10.206, 5.691], [8.085, 3.162, 5.416], [1.113, 9.44, 0.058], [9.378, 4.169, 7.788], [4.87, 4.303, 5.444], [9.352, 9.133, 9.236], [6.018, 1.459, 3.68], [2.476, 7.545, 9.478], [0.305, 3.618, 0.306], [3.345, 7.587, 4.079], [3.575, 2.975, 9.746], [5.992, 7.272, 4.599], [1.026, 4.665, 8.515], [4.0, 10.295, 3.226], [4.202, 9.547, 8.416], [9.953, 8.59, 2.098], [10.691, 6.94, 10.586], [8.044, 0.605, 5.522], [2.847, 2.815, 1.674], [6.504, 4.056, 8.127], [1.647, 1.217, 10.125], [2.651, 5.363, 0.92], [4.187, 5.386, 8.269]], "Y": [[9.807, 5.156, 9.808], [4.283, 3.349, 7.213], [3.52, 8.948, 10.693], [5.946, 0.796, 1.503], [1.947, 9.424, 3.805]]}}, "structure_relaxed_by_dft": {"cubic_cell_side_angstrom": 10.688, "positions_angstrom": {"Al": [[5.807, 8.934, 8.423], [3.203, 1.755, 0.256], [2.988, 9.199, 7.134], [1.277, 0.68, 8.35], [6.782, 0.623, 6.759], [0.163, 4.514, 6.817], [10.635, 1.073, 3.367], [6.494, 7.941, 0.964], [0.513, 8.026, 1.044], [8.599, 9.547, 2.696], [1.557, 1.959, 5.692], [0.625, 0.276, 0.585], [7.881, 3.42, 7.184], [7.684, 1.733, 4.114], [9.016, 7.686, 8.282], [2.271, 6.561, 5.103], [10.296, 7.199, 6.002]], "Hf": [[3.475, 6.476, 2.322], [1.262, 4.217, 1.95], [9.404, 4.197, 4.07], [6.923, 4.63, 1.662], [4.453, 0.684, 4.86], [6.083, 5.978, 8.824], [2.372, 6.164, 8.083], [7.1, 8.455, 5.646], [8.638, 0.313, 9.245]], "Mg": [[3.819, 3.777, 3.847], [0.666, 8.412, 9.135], [4.204, 4.17, 0.485], [4.978, 8.615, 3.622], [6.724, 2.882, 9.899], [6.022, 5.438, 4.469], [9.313, 2.59, 1.146], [1.572, 3.159, 9.485], [9.629, 1.369, 6.328], [8.912, 6.88, 2.797]], "O": [[4.112, 0.313, 0.44], [5.305, 1.554, 6.608], [4.85, 7.878, 1.687], [2.073, 1.956, 7.413], [8.319, 8.453, 4.026], [2.084, 7.944, 1.857], [7.782, 5.323, 3.581], [6.159, 7.537, 7.396], [8.847, 8.024, 6.569], [7.092, 10.018, 7.945], [8.08, 2.976, 2.746], [1.536, 9.732, 7.955], [8.079, 6.4, 8.96], [5.735, 2.96, 0.983], [1.027, 0.249, 2.29], [7.832, 1.76, 7.806], [3.056, 2.243, 4.839], [1.778, 5.258, 6.232], [2.86, 7.505, 6.641], [2.366, 5.199, 3.591], [5.03, 5.03, 2.671], [5.794, 9.941, 5.528], [10.263, 0.972, 8.144], [10.314, 5.35, 2.626], [7.122, 1.016, 10.355], [0.834, 7.691, 4.877], [0.517, 0.663, 4.979], [7.097, 9.466, 1.721], [5.876, 8.125, 9.989], [8.943, 0.568, 3.102], [7.544, 6.622, 1.376], [0.009, 2.789, 2.997], [9.721, 0.857, 0.257], [9.892, 5.535, 5.559], [0.143, 3.053, 5.759], [0.036, 7.05, 7.776], [5.721, 5.337, 10.657], [8.184, 3.906, 0.165], [2.991, 10.175, 5.669], [8.08, 3.118, 5.401], [1.118, 9.411, 0.055], [9.339, 4.143, 7.767], [4.831, 4.324, 5.431], [9.345, 9.114, 9.207], [5.996, 1.459, 3.685], [2.475, 7.536, 9.442], [0.291, 3.588, 0.307], [3.358, 7.551, 4.064], [3.566, 2.979, 9.708], [5.997, 7.308, 4.586], [1.019, 4.642, 8.488], [4.03, 10.261, 3.218], [4.194, 9.522, 8.382], [9.928, 8.572, 2.083], [10.66, 6.919, 10.54], [8.029, 0.563, 5.491], [2.828, 2.802, 1.67], [6.481, 4.04, 8.114], [1.655, 1.208, 10.093], [2.629, 5.342, 0.902], [4.168, 5.385, 8.258]], "Y": [[9.761, 5.128, 9.79], [4.232, 3.354, 7.207], [3.512, 8.933, 10.652], [5.932, 0.797, 1.517], [1.948, 9.384, 3.789]]}}, "run_times": ["melt and quench on the learned potential PET-MAD-S 1.6, 6 runs (100 to 102 atoms): 4,485 to 7,613 s each on 4 vCPUs (AMD EPYC).", "r²SCAN+rVV10 relaxation in VASP, 6 runs (100 to 102 atoms): 205 to 399 s each on 16 vCPUs (AMD EPYC, Intel Xeon).", "r²SCAN response to a field in VASP, 4 runs (100 to 102 atoms): 962 to 1,558 s each on 16 vCPUs (AMD EPYC).", "r²SCAN+rVV10 force constants in VASP, 4 runs (100 to 102 atoms): 460 to 736 s each on 16 vCPUs (AMD EPYC, Intel Xeon).", "r²SCAN+rVV10 elastic constants in VASP, 6 runs (100 to 102 atoms): 675 to 1,078 s each on 16 vCPUs (AMD EPYC, Intel Xeon).", "HSE06 levels in VASP, 4 runs (100 to 102 atoms): 120 to 237 s each on 16 vCPUs (AMD EPYC, Intel Xeon).", "r²SCAN optical spectrum in VASP, 4 runs (100 to 102 atoms): 388 to 917 s each on 16 vCPUs (AMD EPYC, Intel Xeon)."]}